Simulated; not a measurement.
{"formula": "Ca5TiN4F2", "space_group": "Amm2", "property": "Raman spectrum", "method": {"name": "harmonic modes at Γ, from force constants, Born charges and Raman tensors by perturbation theory in r²SCAN, with Placzek's formula for a powder's areas at 532 nm and 300 K, off resonance", "program": "The DFT code, with our own scripts for the modes, their symmetries and their areas", "known_error": "In our tests on 40 insulators, half of 110 measured Raman lines were met within 1.4%, and nine in ten within 7%; the line of largest area was the one that is measured strongest in 8 of 10 crystals (whose spectra we took from memory), and no efficiency was set against a measured one."}, "notes": ["Strongest means of largest area. Widths aren't calculated, and a narrow line may stand taller.", "Only a few kinds of bond are examined in naming a mode's motion, so it may also stretch others.", "Stability away from Γ wasn't calculated.", "The remaining notes are on the crystal's structure and ground state.", "The gap in r²SCAN is typically 20 to 30% too narrow, by our tests."], "caution": "Some of these results are doubtful; see the notes after them.", "values": {"lines_allowed_by_symmetry": 33, "strongest_line_cm-1": 307, "strongest_line_percent_of_area": 26, "strongest_line_efficiency_1e-9_per_cm_per_sr": 250, "total_efficiency_1e-9_per_cm_per_sr": 970, "lines": [{"frequency_cm-1": 119, "symmetry": "A2", "area_percent_of_strongest": "<1", "kinetic_energy_and_motion": "Ca 90%"}, {"frequency_cm-1": 139, "symmetry": "B1", "area_percent_of_strongest": "<1", "kinetic_energy_and_motion": "Ca 78%, N 17%"}, {"frequency_cm-1": 153, "symmetry": "A1", "area_percent_of_strongest": 40, "kinetic_energy_and_motion": "F 85%"}, {"frequency_cm-1": 169, "symmetry": "B1", "area_percent_of_strongest": 2, "kinetic_energy_and_motion": "Ca 85%"}, {"frequency_cm-1": 173, "symmetry": "A2", "area_percent_of_strongest": "<1", "kinetic_energy_and_motion": "Ca 96%"}, {"frequency_cm-1": 176, "symmetry": "B2", "area_percent_of_strongest": 4, "kinetic_energy_and_motion": "F 52%, Ca 31%"}, {"frequency_cm-1": 208, "symmetry": "A2", "area_percent_of_strongest": 2, "kinetic_energy_and_motion": "F 67%, Ca 20%"}, {"frequency_cm-1": 209, "symmetry": "A1", "area_percent_of_strongest": 62, "kinetic_energy_and_motion": "Ca 64%, F 25%"}, {"frequency_cm-1": 214, "symmetry": "B2", "area_percent_of_strongest": "<1", "kinetic_energy_and_motion": "Ca 51%, F 45%"}, {"frequency_cm-1": 217, "symmetry": "B1", "area_percent_of_strongest": "<1", "kinetic_energy_and_motion": "Ca 96%"}, {"frequency_cm-1": 234, "symmetry": "B1", "area_percent_of_strongest": 2, "kinetic_energy_and_motion": "F 78%, Ca 19%"}, {"frequency_cm-1": 238, "symmetry": "B2", "area_percent_of_strongest": 2, "kinetic_energy_and_motion": "Ca 86%"}, {"frequency_cm-1": 243, "symmetry": "A1", "area_percent_of_strongest": 9, "kinetic_energy_and_motion": "Ca 90%"}, {"frequency_cm-1": 250, "symmetry": "A2", "area_percent_of_strongest": 2, "kinetic_energy_and_motion": "Ca 55%, F 24%, N 21%"}, {"frequency_cm-1": 262, "symmetry": "A1", "area_percent_of_strongest": 7, "kinetic_energy_and_motion": "F 69%, Ca 28%"}, {"frequency_cm-1": 279, "symmetry": "B2", "area_percent_of_strongest": 15, "kinetic_energy_and_motion": "Ca 45%, N 21%, F 20%"}, {"frequency_cm-1": 280, "symmetry": "A1", "area_percent_of_strongest": 18, "kinetic_energy_and_motion": "Ti 40%, Ca 39%"}, {"frequency_cm-1": 290, "symmetry": "B2", "area_percent_of_strongest": 3, "kinetic_energy_and_motion": "F 59%, Ca 26%"}, {"frequency_cm-1": 298, "symmetry": "B1", "area_percent_of_strongest": 4, "kinetic_energy_and_motion": "Ti 46%, Ca 31%, N 22%"}, {"frequency_cm-1": 307, "symmetry": "A1", "area_percent_of_strongest": 100, "kinetic_energy_and_motion": "Ca 97%"}, {"frequency_cm-1": 307, "symmetry": "B2", "area_percent_of_strongest": 5, "kinetic_energy_and_motion": "Ca 95%"}, {"frequency_cm-1": 331, "symmetry": "A2", "area_percent_of_strongest": 3, "kinetic_energy_and_motion": "N 66%, Ca 33%; turns TiN₄ groups"}, {"frequency_cm-1": 391, "symmetry": "A2", "area_percent_of_strongest": 17, "kinetic_energy_and_motion": "N 94%; bends TiN₄ groups"}, {"frequency_cm-1": 397, "symmetry": "B2", "area_percent_of_strongest": 4, "kinetic_energy_and_motion": "N 83%"}, {"frequency_cm-1": 433, "symmetry": "B1", "area_percent_of_strongest": 1, "kinetic_energy_and_motion": "N 90%; bends TiN₄ groups"}, {"frequency_cm-1": 443, "symmetry": "B2", "area_percent_of_strongest": 9, "kinetic_energy_and_motion": "N 75%, Ti 21%"}, {"frequency_cm-1": 444, "symmetry": "A1", "area_percent_of_strongest": 31, "kinetic_energy_and_motion": "N 95%; bends TiN₄ groups"}, {"frequency_cm-1": 470, "symmetry": "B1", "area_percent_of_strongest": 7, "kinetic_energy_and_motion": "N 77%, Ca 21%; turns TiN₄ groups"}, {"frequency_cm-1": 522, "symmetry": "A1", "area_percent_of_strongest": 2, "kinetic_energy_and_motion": "N 77%, Ti 18%; bends TiN₄ groups"}, {"frequency_cm-1": 567, "symmetry": "B2", "area_percent_of_strongest": 2, "kinetic_energy_and_motion": "N 81%, Ti 19%; stretches Ti–N antisymmetrically"}, {"frequency_cm-1": 569, "symmetry": "B1", "area_percent_of_strongest": 5, "kinetic_energy_and_motion": "N 67%, Ti 30%; stretches Ti–N antisymmetrically"}, {"frequency_cm-1": 588, "symmetry": "A1", "area_percent_of_strongest": 15, "kinetic_energy_and_motion": "N 86%; stretches Ti–N antisymmetrically"}, {"frequency_cm-1": 692, "symmetry": "A1", "area_percent_of_strongest": 4, "kinetic_energy_and_motion": "N 99%; stretches Ti–N symmetrically"}], "optical_modes_by_where_symmetry_allows_them": {"Raman": "6A2", "Raman and infrared": "10A1 + 8B1 + 9B2"}, "mean_electronic_permittivity": 4.55}, "structure": {"cell": {"a": 6.901, "b": 9.492, "c": 5.704}, "sites": [["Ca", "2a", 0, 0, 0], ["Ca", "8f", 0.2797, 0.1834, 0.4859], ["Ti", "2b", 0.5, 0, 0.0089], ["N", "4c", 0.2716, 0, 0.2116], ["N", "4e", 0.5, 0.1626, 0.8038], ["F", "4d", 0, 0.1962, 0.7547]], "relaxed_in": "r²SCAN", "starting_structure": "a calculated one from the Alexandria database"}, "ground_state": {"method": "r²SCAN", "program": "dft", "energy_above_hull_meV_per_atom": 106, "magnetic_order": "none"}, "notes_on_the_results": {"notes": ["In the vibration at 307 cm⁻¹, with the largest move of an atom taken as 0.1 Å, the first-order changes of length include 0.00 to +0.03 Å for Ti–N (1.94 to 1.95 Å long), −0.04 to +0.07 Å for Ca–N (2.23 to 2.37 Å long, and changing most at 2.37) and −0.09 to +0.03 Å for Ca–F (2.33 to 2.60 Å long, and changing most at 2.47).", "For the three strongest lines, the sites with at least 15% of the kinetic energy are: Ca2 (95%) in the A1 line at 307 cm⁻¹; Ca1 (57%) and F (25%) in the A1 line at 209 cm⁻¹; F (85%) in the A1 line at 153 cm⁻¹. An element's sites are numbered in the structure's order.", "With a least direct gap of only 2.24 eV in r²SCAN, the Raman strengths are rough, and in our test a gap of 1.2 eV gave ZnO the wrong strongest line. They grow fast as a gap narrows, so any error in the gap shows in them, and a laser of 2.33 eV that is near the real gap, or above it, gives other strengths, by resonance.", "Polar modes are given at their transverse frequencies, with only the Raman area that is scattered within about 15 cm⁻¹ of those. Their longitudinal and oblique waves scatter at other frequencies, up to 706 cm⁻¹, and are left out of the lines, the total and the shares."]}, "run_times": {"this_property": ["r²SCAN DFPT Γ-point phonons, permittivity and Born charges with their ground state (12 atoms, 96 k-points, further k-points of its own for the field's response): 41 s on 16 vCPUs (Intel Xeon).", "r²SCAN DFPT Raman tensors and χ⁽²⁾ with their ground state (12 atoms, 4×4×4 k-mesh, further k-points of its own for the field's response): 82 s on 16 vCPUs (Intel Xeon).", "Together these used 33 vCPU-minutes."]}}